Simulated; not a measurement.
{"formula": "Sr3Ir4Sn4", "space_group": "I-43m", "property": "Raman spectrum", "method": {"name": "harmonic modes at Γ, from force constants by perturbation theory in r²SCAN", "program": "The DFT code, with our own scripts for the modes and their symmetries", "known_error": "In our tests on 8 metals, half of 23 measured Raman lines were met within 2.1%, but three were 13 to 15% off."}, "notes": ["The lines' areas aren't calculated.", "The k-points can move a metal's low modes far: in our tests a denser mesh raised one by half in one metal, and made a large imaginary one real in another.", "The values leave out spin–orbit coupling."], "caution": "Some of these results are doubtful; see the notes after them.", "values": {"lines_allowed_by_symmetry": 9, "strongest_line_cm-1": null, "strongest_line_percent_of_area": null, "strongest_line_efficiency_1e-9_per_cm_per_sr": null, "total_efficiency_1e-9_per_cm_per_sr": null, "lines": [{"frequency_cm-1": 69, "symmetry": "T2", "kinetic_energy_and_motion": "Sr 76%, Ir 19%"}, {"frequency_cm-1": 94, "symmetry": "T2", "kinetic_energy_and_motion": "Sr 45%, Sn 42%"}, {"frequency_cm-1": 97, "symmetry": "E", "kinetic_energy_and_motion": "Sn 69%, Ir 31%"}, {"frequency_cm-1": 104, "symmetry": "A1", "kinetic_energy_and_motion": "Ir 67%, Sn 33%"}, {"frequency_cm-1": 147, "symmetry": "T2", "kinetic_energy_and_motion": "Ir 85%"}, {"frequency_cm-1": 149, "symmetry": "E", "kinetic_energy_and_motion": "Ir 69%, Sn 31%"}, {"frequency_cm-1": 163, "symmetry": "T2", "kinetic_energy_and_motion": "Sr 50%, Sn 34%, Ir 15%"}, {"frequency_cm-1": 224, "symmetry": "T2", "kinetic_energy_and_motion": "Sn 84%, Ir 16%"}, {"frequency_cm-1": 235, "symmetry": "A1", "kinetic_energy_and_motion": "Sn 67%, Ir 33%"}], "optical_modes_by_where_symmetry_allows_them": {"Raman": "2A1 + 2E", "Raman and infrared": "5T2", "neither Raman nor infrared": "3T1"}}, "structure": {"cell": {"a": 8.113}, "sites": [["Sr", "6b", 0, 0.5, 0.5], ["Ir", "8c", 0.1248, 0.1248, 0.1248], ["Sn", "8c", 0.3074, 0.3074, 0.3074]], "relaxed_in": "r²SCAN", "starting_structure": "a calculated one from the Materials Project"}, "ground_state": {"method": "r²SCAN", "program": "dft", "energy_above_hull_meV_per_atom": 0, "magnetic_order": "none"}, "notes_on_the_results": {"notes": ["In r²SCAN the crystal has no gap, so any laser would be in resonance.", "A separate calculation of its harmonic spectrum, by frozen waves, found no imaginary mode at its own wavevectors."]}, "run_times": {"this_property": ["r²SCAN DFPT Γ-point phonons with their ground state (11 atoms, 7×7×7 k-mesh): 7.5 min on 16 vCPUs (AMD EPYC)."]}}